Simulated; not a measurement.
{"formula": "Mo0.872Sn0.128S2", "space_group": "R3m", "property": "random alloy", "of": {"alloy": "Mo1-xSnxS2", "x": 0.128}, "method": {"name": "r²SCAN+rVV10 on a special quasirandom cell of 117 atoms, at 0 K and without the entropy of mixing; the gap is HSE06's without spin–orbit coupling, self-consistent on one k-point, plus what a dense mesh adds in the end members, and with degenerate band edges averaged", "program": "The DFT code, and icet 4.0 for the arrangement"}, "notes": ["In our tests two codes' mixing energies differed by up to 1.3 meV per atom, which here would be 0.03 eV in the interaction parameter.", "The distances are means over each shared site's 6 nearest atoms.", "The formation energy is relative to bcc Mo, grey Sn and orthorhombic S₈.", "Coordinates of k are in the reciprocal axes of the conventional cell."], "values": {"band_gap_eV": 0.17, "band_gap_with_spin_orbit_eV": null, "gap_type": null, "bowing_at_this_x_eV": null, "end_members_gaps_in_this_structure_eV": {"MoS2": 1.42, "SnS2": 1.28}, "mixing_energy_meV_per_atom": 89.6, "interaction_parameter_eV_per_shared_site": 2.404, "formation_energy_eV_per_atom": -0.802, "density_g_per_cm3": 4.83, "volume_Å3_per_atom": 18.68, "volume_above_vegards_law_percent": 0.6, "mean_nearest_neighbour_distances_Å": {"Mo–S": 2.41, "Sn–S": 2.56}}, "structure": {"cell": {"a": 3.242, "c": 18.47}, "sites": [[{"Mo": 0.872, "Sn": 0.128}, "3a", 0, 0, 0], ["S", "3a", 0, 0, 0.2494], ["S", "3a", 0, 0, 0.4173]], "relaxed_in": "r²SCAN+rVV10", "starting_structure": "one between the relaxed MoS2 and SnS2, both begun in the structure of MoS2, which is a measured one from the Crystallography Open Database"}, "ground_state": {"method": "r²SCAN+rVV10", "program": "dft", "energy_above_hull_meV_per_atom": 130}, "notes_on_the_results": {"notes": ["The valence top has only 12% of its weight at zone-boundary point k = (0, 0, 1.5) and the conduction bottom has only 14% of its weight near k = (0.33, 0.33, 0). So the gap is neither direct nor indirect, and may be that of an impurity level within MoS2's gap.", "The gap with spin–orbit coupling has no value, since the coupling may have inverted r²SCAN+rVV10's bands, whose gap is 0.05 eV without it. Taken as it stands, the coupling's change of −0.01 eV would give 0.16 eV.", "The bowing has no value, since a band edge is unlike the end members'. Taken as they stand, the gaps would give 12.35 eV.", "That figure is of the gap from zone-boundary point k = (0, 0, 1.5) to near k = (0.33, 0.33, 0), which is 1.42 eV in MoS2 and 2.42 in SnS2.", "By a learned potential, SnS2 would distort in this structure and gain 305 meV per atom. Its energy and volume leave that out, while the alloy's cell was free to distort, so the mixing energy may be too low, and the departure from Vegard's law may be the distortion's.", "Among measured and predicted phases the hull is of MoS2 (P6_3/mmc) and SnS2 (P-3m1), and lies 40 meV per atom below the end members in this structure, from which the mixing energy is taken.", "The mixing energy takes the end members on the cell's own k-points, and would be 89.6 meV per atom with them on their usual meshes. In our tests on small cells of metals, the k-points left errors of up to 4 meV per atom in the mixing energy.", "The structure is the supercell's average, in MoS2's symmetry, and the atoms lie up to 0.31 Å from its sites. A learned potential took the relaxation's first steps, and DFT finished it."], "on_the_method": {"known_error": "In our tests on 27 semiconductors to which it gave under 1 eV, HSE06 missed the measured gap by 0.2 eV on average."}}, "run_times": {"this_property": ["r²SCAN+rVV10 single point, 5 runs (3 atoms): from 3 s (196 k-points, spin-polarised) to 9 s (312 k-points) on 4 vCPUs (AMD EPYC), summing to 31 s.", "r²SCAN+rVV10 single point, 3 runs: from 9 s (3 atoms, 1,872 k-points) to 5.8 min (117 atoms, 48 k-points) on 16 vCPUs (AMD EPYC), summing to 6.1 min.", "r²SCAN+rVV10 relaxation, 7 runs (3 atoms): from 4 s (196 k-points, 8 steps) to 14 s (578 k-points, 5 steps) on 4 vCPUs (AMD EPYC), summing to 57 s.", "r²SCAN+rVV10 relaxation (117 atoms, 2×2×2 k-mesh, 7 steps): 3.1 min on 16 vCPUs (AMD EPYC).", "r²SCAN+rVV10 single point with band energies, 7 runs (3 atoms): from 3 s (196 k-points, bands at 38 k-points) to 12 s (432 k-points, bands at 182 k-points) on 4 vCPUs (AMD EPYC), summing to 41 s.", "r²SCAN+rVV10 single point with band energies (117 atoms, 1 k-point, bands at 7 k-points): 71 s on 16 vCPUs (AMD EPYC).", "The learned potential PET-MAD, first guess at the structure, which DFT may not use (3 atoms): 17 s on 4 vCPUs (AMD EPYC).", "The learned potential PET-MAD, relaxations of the shaken end members, with the choice of their supercell (117 atoms): 3.1 min on 4 vCPUs (AMD EPYC).", "HSE06 single point with band energies, 4 runs (3 atoms, bands at 7 k-points): from 7 s (39 k-points) to 17 s (256 k-points) on 16 vCPUs (AMD EPYC), summing to 49 s.", "icet and the learned potential PET-MAD, search for a special quasirandom structure, and its relaxation to start DFT from (117 atoms): 59 s on 4 vCPUs (AMD EPYC).", "r²SCAN+rVV10+SOC single point with band energies, 2 runs (3 atoms, 39 k-points, bands at 7 k-points): 6 s each on 4 vCPUs (AMD EPYC).", "r²SCAN+rVV10+SOC single point with band energies (117 atoms, 1 k-point, bands at 2 k-points): 2.3 min on 16 vCPUs (AMD EPYC).", "HSE06 single point with unfolded bands (117 atoms, 1 k-point, bands at 3 k-points): 24 min on 32 vCPUs (AMD EPYC).", "Together these used 17 vCPU-hours.", "Its runs, timed or not, include those on its pure end members."]}}